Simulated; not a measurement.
{"material": "amorphous Si oxynitride with 20% N", "nominal_atomic_percent": {"N": 12.9, "O": 51.61, "Si": 35.48}, "how_its_cells_were_made": "The learned potential PET-MAD-S 1.6 cooled 6 melts of about 99 atoms (starting temperature 4000 to 4400 K) at 87 to 96 K/ps, with its pressure corrected to DFT's, to 45% of their starting temperature, and then to 300 K in a few ps. VASP, in r²SCAN+rVV10 without spin, then relaxed each glass's atoms and volume at 0 K. Springs kept the hot anions from pairing. So fast a quench leaves more disorder than a real glass has, and the composition may really crystallise or unmix.", "cell": "Number 5 of 6. One cell's values scatter about the glass's.", "atoms_in_the_cell": {"N": 12, "O": 50, "Si": 34}, "structure": {"method": "A learned potential's quench, last relaxed in r²SCAN+rVV10 by our DFT code.", "cubic_cell_side_angstrom": 10.764, "positions_angstrom": {"N": [[10.56, 6.69, 1.12], [9.32, 6.38, 3.76], [1.46, 6.48, 9.39], [9.75, 3.07, 10.49], [3.09, 3.74, 2.39], [8.08, 5.53, 6.25], [8.52, 2.3, 2.05], [6.23, 3.07, 6.33], [2.26, 10.17, 0.42], [8.1, 8.23, 5.28], [1.29, 6.19, 3.46], [3.61, 1.91, 6.83]], "O": [[1.44, 2.83, 4.13], [1.94, 9.06, 3.11], [10.26, 4.34, 2.33], [6.65, 9.01, 3.06], [7.39, 9.88, 0.75], [7.98, 0.85, 6.59], [5.23, 8.55, 5.25], [2.64, 7.77, 5.33], [7.23, 1.46, 4.24], [9.41, 8.17, 9.88], [8.79, 5.65, 10.06], [9.79, 7.36, 7.42], [3.9, 6.1, 3.49], [6.95, 1.44, 10.63], [3.36, 4.17, 6.14], [9.3, 1.45, 8.57], [1.46, 4.53, 0.15], [4.37, 7.43, 7.44], [7.04, 7.63, 7.59], [10.38, 4.44, 5.29], [0.63, 2.19, 1.69], [3.83, 8.03, 10.48], [4.15, 9.69, 1.87], [7.96, 7.41, 1.17], [8.1, 3.9, 4.18], [5.6, 2.24, 1.86], [2.6, 0.94, 2.75], [7.89, 3.83, 8.43], [5.04, 10.35, 10.21], [7.23, 10.44, 8.84], [7.22, 3.89, 0.3], [3.89, 5.3, 9.98], [5.75, 4.45, 2.88], [10.31, 0.22, 10.73], [0.81, 9.29, 8.99], [0.11, 8.33, 4.72], [2.32, 3.77, 8.51], [5.57, 0.41, 5.96], [6.39, 6.65, 3.91], [1.12, 1.23, 9.32], [2.54, 6.42, 1.28], [5.3, 6.51, 1.34], [5.87, 6.88, 9.67], [9.45, 9.75, 7.7], [3.44, 9.78, 6.74], [0.94, 2.66, 6.57], [9.81, 1.98, 4.56], [5.79, 5.28, 7.58], [4.57, 2.58, 4.32], [9.16, 9.01, 2.82]], "Si": [[2.6, 10.19, 2.15], [3.92, 8.27, 6.15], [8.94, 5.1, 4.85], [4.59, 6.61, 10.65], [8.41, 4.09, 9.95], [1.54, 7.82, 4.12], [10.54, 5.91, 2.66], [1.01, 10.5, 10.08], [9.39, 8.07, 4.15], [1.2, 6.21, 0.25], [8.45, 2.38, 3.74], [6.64, 10.67, 10.33], [5.74, 6.82, 8.08], [7.79, 8.85, 1.91], [2.66, 5.5, 2.63], [8.32, 7.21, 6.7], [0.22, 2.96, 5.15], [6.58, 8.17, 4.45], [2.4, 3.15, 7.07], [6.79, 1.5, 5.79], [5.39, 6.0, 2.86], [1.93, 2.44, 2.65], [4.71, 3.22, 2.81], [8.48, 0.21, 7.97], [7.04, 2.47, 1.1], [10.01, 3.01, 1.43], [7.07, 4.4, 7.14], [10.33, 1.62, 9.78], [2.3, 5.02, 9.54], [4.56, 3.1, 5.85], [4.13, 0.41, 6.58], [9.16, 6.97, 0.16], [10.19, 8.54, 8.51], [3.89, 9.52, 0.25]]}}, "density": {"method": "The volume that VASP's r²SCAN+rVV10 gave after the learned potential's quench.", "known_error": "It was 4% from the measured density (root mean square) in 45 oxide glasses and dense films.", "g_per_cm3": 2.56}, "thermal_conductivity": {"method": "Calculated by the harmonic theory of Allen and Feldman, in r²SCAN+rVV10 without spin, by our plane-wave PAW DFT code. That relaxed the cell's atoms again at its volume, to 0.003 eV/Å, and found its force constants by perturbation theory, at 500 eV and Γ. They were interpolated to 4×4×4 wavevectors, with the long-ranged forces of the Born charges. A mode's diffusivity sums its couplings to the others by the heat flux, and we gave that sum's delta function a Gaussian's standard deviation of 1.7 meV, which is four spacings of the lower half of the modes. The modes have Bose–Einstein statistics, and the structure is frozen at every temperature. Anharmonicity, the long free paths of sound waves, any electrons' heat and a film's interfaces are left out.", "known_error": "It usually reads low, and it failed its check on films. For about 55 bulk oxide glasses at room temperature, it gave a median 0.8 of the measured value, and 0.65 to 1.1 for eight in ten. About a quarter of those were measured as diffusivities, which we multiplied by our own heat capacities. For 19 oxide and nitride films the median was 0.8 too, but that range was 0.5 to 1.6, and it predicted the changes between one laboratory's films no better than assuming none. In–Zn and In–Ga–Zn oxides read 0.45 to 0.75, and no oxide of Hf or Zr could be checked. Other temperatures are nearly unchecked, and the cold values can be much lower still, as Si₃N₄'s was at 100 K.", "cautions": ["Some of these results are doubtful; see the notes after them."], "at_300_k_w_per_m_k": 0.978, "along_x_y_and_z_at_300_k_w_per_m_k": [1.05, 0.936, 0.95], "by_temperature_w_per_m_k": {"100 K": 0.439, "150 K": 0.639, "200 K": 0.785, "250 K": 0.894, "300 K": 0.978, "400 K": 1.09, "500 K": 1.17, "600 K": 1.22}, "notes_on_the_results": {"cautions": ["In this cell, the Bragg reflections are near or over our limit for a glass, so there may be some crystalline order."]}}, "dielectric_response": {"method": "Perturbation theory in r²SCAN+rVV10 by our DFT code, on a shifted 2×2×2 mesh, with the ions' part from the harmonic modes at Γ. One soft mode can dominate that part in a cell.", "known_error": "These weren't themselves checked against measurements. In 356 oxide cells both constants were a median 2% above those of a method in VASP, whose static constant erred by about 25% against measured oxides. That one was 1.6 to 1.8 times too high for five of nine films with much La or Zr, and only 0.4 to 0.6 of the four highest measured constants, those of Nb₂O₅, SrTa₂O₆, LaLuO₃ and a bismuth borate.", "electronic_dielectric_constant": 2.58, "static_dielectric_constant": 4.87, "mean_born_charges_e": {"N": -1.96, "O": -1.68, "Si": 3.17}}, "run_times": ["r²SCAN+rVV10 relaxation, perturbation theory with a field and Allen–Feldman sums in our DFT code (96 atoms): 310 s on 16 vCPUs (AMD EPYC)."]}